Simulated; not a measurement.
{"formula": "LiCoGaF6", "space_group": "P4_2nm", "property": "magnetic ordering temperature, exchange couplings and magnons", "method": {"name": "r²SCAN+U (U = 2.3 eV on Co) fit to collinear orders' energies, with a classical Monte Carlo", "program": "The DFT code and UppASD 6.0.2", "known_error": "On oxides and fluorides with a U it was mostly too low, and came within a quarter of the measured ordering temperature for 7 of 9 in our first test but only 1 of 11 in a second, where it gave 0.1 to 2 times the measured one, and it was far too high for a ferromagnetic iodide."}, "notes": ["These values belong to the calculated collinear order, which may well not be the real one, and another order would have others.", "The couplings are from the energies of collinear orders, with the relaxed crystal held. 14 runs were made, in cells of up to 36 atoms. The k-meshes have 24 to 75 points.", "The model leaves out anisotropy, which can hold a collinear order against a small gain.", "The Curie–Weiss temperature is much rougher than an ordering temperature, and can have the wrong sign where couplings compete.", "A coupling's neighbours are the number of such pairs that an atom of its first site has, on average.", "With the same couplings, quantum spins S would have mean-field and Curie–Weiss temperatures (S + 1)/S times as large as these classical ones.", "With a U the couplings and magnons may still be too strong. Classical spins order too low, which can hide that in the temperature.", "The remaining notes are on the crystal's structure and ground state.", "In our tests on five chlorides and bromides, the gap in r²SCAN with a U was up to 1.5 eV too narrow. We have tested no fluoride, whose gap may be several eV too narrow.", "r²SCAN+U can choose the wrong magnetic order, or give one to a crystal that really has none."], "caution": "Some of these results are doubtful; see the notes after them.", "structure": {"cell": {"a": 4.622, "c": 9.08}, "sites": [["Li", "2a", 0, 0, 0], ["Co", "2a", 0, 0, 0.3296], ["Ga", "2a", 0, 0, 0.6647], ["F", "4c", 0.1932, 0.1932, 0.5087], ["F", "4c", 0.1912, 0.1912, 0.8224], ["F", "4c", 0.2096, 0.2096, 0.1626]], "relaxed_in": "r²SCAN+U (U = 2.3 eV on Co)", "starting_structure": "a calculated one from the Alexandria database"}, "values": {"neel_temperature_K": null, "mean_field_temperature_K": null, "curie_weiss_temperature_K": -1.3, "model_keeps_the_order": false, "magnon_bandwidth_meV": null, "mean_spins_with_what_they_induce_μB": {"Co": 3.0}, "chief_couplings": [{"pair": "Co–Co", "distance_Å": 4.62, "neighbours": 4, "spins": "half opposed", "J_meV": -0.02}, {"pair": "Co–Co", "distance_Å": 5.59, "neighbours": 4, "spins": "half opposed", "J_meV": 0.04}, {"pair": "Co–Co", "distance_Å": 5.59, "neighbours": 4, "spins": "half opposed", "J_meV": 0.02}, {"pair": "Co–Co", "distance_Å": 6.54, "neighbours": 2, "spins": "opposed", "J_meV": -0.26}, {"pair": "Co–Co", "distance_Å": 9.08, "neighbours": 2, "spins": "parallel", "J_meV": 0.0}]}, "ground_state": {"method": "r²SCAN+U", "program": "dft", "energy_above_hull_meV_per_atom": 0, "magnetic_order": "antiferromagnetic", "kind_of_order_is_decided_in_this_method": false}, "notes_on_the_results": {"notes": ["They are fitted to E = −Σ J e·e over pairs of unit vectors, so a positive J favours parallel spins. There are 5 couplings, out to 9.1 Å, which take in those of longer bonds. The fit has no separate term for 3 bonds within that reach, the shortest at 6.54 Å, so their couplings are either missing or taken in by others. The fit misses the energies by 0.00 meV per spin, where those energies span 0.69 meV per spin.", "All of one atom's couplings add up to: Co +0.53 meV. In such a sum each counts as positive where it favours this order. In the model, parallel spins lie 0.44 meV per spin above this order, with the structure held.", "Cooled in UppASD, the model ends in a spiral or canted state, 0.01 meV per spin below this order. That gain is 2.8% of the cooled state's energy. In that state the Co–Co pairs at 5.59 Å that are opposed in this order have a mean cosine of +0.12, and the Co–Co pairs at 5.59 Å that are parallel in this order have a mean cosine of +0.12.", "In a classical Monte Carlo (UppASD) the cooled state orders at 0.28 K, against 2.1 K in mean field. Since that state isn't the collinear order that was calculated, neither of its temperatures is given as a value. In one direction its order has next to no stiffness, since its layers or chains are hardly coupled or since couplings cancel, and a lone layer or chain of such spins never quite orders. So the Monte Carlo's figure is only an estimate: the temperature at which the order spreads across the finite sample that was simulated, or across one of its layers. Whether and where the real crystal orders would depend on its anisotropy and on quantum fluctuations, which are left out.", "The remaining notes are on the crystal's structure and ground state.", "The magnetic order is undecided, since the lowest states are too close to rank with confidence."]}, "run_times": {"this_property": ["r²SCAN+U single point, 5 runs (36 atoms, spin-polarised): from 7 s (24 k-points) to 24 s (32 k-points) on 16 vCPUs, summing to 71 s.", "r²SCAN+U single point, 9 runs (spin-polarised): from 22 s to 58 s (both of those: 36 atoms, 32 k-points) on 4 vCPUs, summing to 5.6 min.", "UppASD, classical Heisenberg Monte Carlo temperature scan with the model's ground state (4 spins and 32 couplings per cell, supercells of some thousands of spins): 38 s on 16 vCPUs (Intel Xeon).", "Together these used 51 vCPU-minutes."]}}